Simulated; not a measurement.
{"formula": "Rb2PaNp2Se6", "space_group": "C2/m", "property": "Bader charges", "method": {"name": "r²SCAN+rVV10, with Bader's analysis of the density", "program": "our DFT code", "known_error": "In our tests on over 100 crystals, our DFT code's and VASP's mean charges of an element differed by 0.01 e in the median, and by about 0.3 e at most, in perchlorates, where our DFT code's match a calculation with all the electrons."}, "notes": ["A Bader charge is not an oxidation state: in a salt it's usually smaller, and in an alloy it also counts how the atoms share the space.", "Our own script averages the atoms' charges, and gives any maximum of the density on a bond between two like atoms of a non-metal or metalloid to those atoms.", "The values leave out spin–orbit coupling.", "The remaining notes are on the crystal's structure and ground state.", "Few compounds of Pa have been made, so a missing competing phase is likelier than usual.", "A partly filled 5f shell has several states in r²SCAN, and a calculation can end in one that is up to 0.1 eV per atom above the lowest, with another gap and another ranking of the magnetic orders.", "The ground state's moments on protactinium and neptunium are the spins alone, without the orbital moments that spin–orbit coupling brings. The real moments on protactinium and neptunium, and their order, may be quite different, or they may vanish.", "r²SCAN puts the filled 5f levels of protactinium and neptunium too high and the empty ones too low, so the real gap may be much wider than r²SCAN's.", "With spin–orbit coupling a gap in r²SCAN+rVV10 is usually too narrow, so it needn't be nearer the real one than the gap without.", "r²SCAN+rVV10 can choose the wrong magnetic order, or give one to a crystal that really has none."], "caution": "The crystal's structure or ground state is in some doubt; see the notes after the results.", "values": {"mean_charges_e": {"Rb": 0.81, "Pa": 2.1, "Np": 1.8, "Se": -1.22}, "mean_basin_volumes_Å3": {"Rb": 29.6, "Pa": 21.6, "Np": 22.3, "Se": 39.2}}, "structure": {"cell": {"a": 7.392, "b": 12.756, "c": 8.399, "beta": 107.14}, "sites": [["Rb", "4g", 0, 0.1687, 0], ["Pa", "2c", 0, 0, 0.5], ["Np", "4h", 0, 0.3336, 0.5], ["Se", "4i", 0.2571, 0, 0.3028], ["Se", "8j", 0.2296, 0.1635, 0.6972]], "relaxed_in": "r²SCAN+rVV10", "starting_structure": "a calculated one from the Alexandria database"}, "ground_state": {"method": "r²SCAN+rVV10", "program": "our DFT code", "energy_above_hull_meV_per_atom": 15, "magnetic_order": "ferromagnetic", "kind_of_order_is_decided_in_this_method": false}, "notes_on_the_results": {"notes": ["The basins leave out 5% of the cell, where the density is under 0.001 electrons per bohr³.", "The remaining notes are on the crystal's structure and ground state.", "The magnetic order is undecided, since the lowest states are too close to rank with confidence.", "The gap depends on the order: in r²SCAN+rVV10 and on the same k-points, another state, with opposed spins and no net moment, has a gap that is 0.05 eV wider."]}, "run_times": {"this_property": ["Our DFT code, r²SCAN+rVV10 single point with Bader charges (11 atoms, 100 k-points, spin-polarised): 57 s on 16 vCPUs (AMD EPYC)."]}}